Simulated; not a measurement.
{"formula": "SiO2", "space_group": "P3_221", "property": "point defect", "of": {"defect": "Gd on Si's site"}, "method": {"name": "r²SCAN supercell at one k-point, searched from several starting structures in PBEsol, corrected for its size, and set against HSE06's band edges, with the 4f electrons of Gd held in the core, as many as Gd³⁺ has", "program": "VASP 6.6.1, with our DFT code for the band edges and the permittivity, and pydefect 0.10.1 for the correction", "known_error": "This sort of defect wasn't checked systematically, but donors' levels deeper than 0.1 eV were 0.4 eV from measured ones on average, and anion vacancies' 0.6 eV; any level at which the 4f shell of Gd gains or loses an electron is missing, and so is any charge that needs one; formation energies were 0.5 eV off for Schottky and Frenkel pairs, nearly all in halides, and a like calculation of neutral oxygen vacancies was 0.8 eV off."}, "notes": ["Charges from +3 to −1 were calculated, in a supercell of 72 atoms whose images lie 9.8 Å apart. There, at one mean-value k-point, away from Γ, VASP relaxed 28 defect structures with PBEsol, and then, with r²SCAN, the best at each charge that the defect held. A relaxation stops, often at its first step in the second functional, once it is predicted to gain under 4 meV more in the first or 8 meV in the second, and that gain is counted. One that runs out of steps may have up to 50 meV left. The size correction (after Kumagai and Oba) uses a static permittivity of 4.4 to 4.6 by axis.", "Each charge's spin was chosen at a k-point that splits degenerate levels, and in PBEsol unless another came close there, so a higher one may be the true one. Only the nearest neighbours are listed, so longer bonds may be left out.", "The remaining notes are on the crystal's structure and ground state.", "The gap in r²SCAN is typically 20 to 30% too narrow, by our tests."], "caution": "Some of these results are doubtful; see the notes after them.", "structure": {"cell": {"a": 4.923, "c": 5.418}, "sites": [["Si", "3a", 0.4693, 0, "2/3"], ["O", "6c", 0.1448, 0.7315, 0.5483]], "relaxed_in": "r²SCAN", "starting_structure": "a measured one from the Crystallography Open Database"}, "values": {"stable_charges": null, "transition_levels": null}, "ground_state": {"method": "r²SCAN", "program": "our DFT code", "energy_above_hull_meV_per_atom": 0, "magnetic_order": "none"}, "notes_on_the_results": {"notes": ["The band edges are HSE06's, by our DFT code, 7.8 eV apart. Aligned by the mean electrostatic potential, HSE06's valence-band top lies 0.88 eV below r²SCAN's, and its conduction-band bottom 0.30 eV above r²SCAN's, whose gap is 6.60 eV with the supercell's settings. Unless it is said below, a deep level stays put while those edges move, so its depth changes by that edge's shift.", "The defect's levels aren't settled, since at a charge of +3 and +1 the whole cell rearranged. Started from the same rearrangement, the perfect supercell gains nothing that matters in PBEsol, so the rearrangement is the defect's own, and reaches too far for this cell.", "The study goes on without counting those runs of the defect, so none of the numbers below is settled. As the Fermi level rises through the gap, the defect's charge goes from +2 to 0, then −1. (+2/0) isn't settled: at a charge of +1, a state that holds its electron may be missing. (0/−1) lies 2.87 eV above the valence-band top and 4.91 eV below the conduction-band bottom: its hole traps itself on a single O (one with 1 Gd and 1 Si neighbours). That comes from the closed shell's own orbital, counted from the band edge, which avoids the self-interaction that spreads such a carrier. This level moves with that edge, so HSE06's shift is no part of its depth. A missing state could only deepen the acceptor level.", "At a charge of −1, it has 4 O at 2.11 Å, where Si had 4 O at 1.61 Å, and lies 0.3 Å off the site, and 2 O atoms have moved 0.7 Å away from the defect's site. At a charge of +2, with three unpaired electrons and 81% of the atoms' spin on four O, it has 5 O at 2.12 to 2.53 Å, where Si had 4 O at 1.61 Å, and lies 1.6 Å off the site, and 2 O atoms have moved 0.8 to 1.0 Å off their sites. At a charge of 0 the defect has the trapped hole. 89% of its orbital is on one O. The O's bond to Si, of 1.57 Å, lengthens by 0.08 Å, and its bond to Gd, of 2.12 Å, lengthens by 0.59 Å. The angle between those two bonds opens from 123° to 134°.", "Formation energy, not settled: 2.56 eV with the Fermi level in mid-gap (3.15 eV at the valence-band top and −1.33 eV at the conduction-band bottom), under the conditions of growth that favour the defect most, with chemical potentials, counted from the elements at 0 K, of −8.22 eV for Gd and −6.86 eV for Si, in equilibrium with O₂ gas at 1000 K and 1 bar and solid Gd₂Si₂O₇ from the Materials Project. Where the energy is below zero, the defect would form until it had moved the Fermi level.", "At a charge of 0 the defect can capture an electron from the conduction-band bottom, which frees 4.91 eV. Its luminescence isn't settled, since its levels aren't, so these numbers are only for information. The atoms then move, by 13.7 amu^½ Å in mass-weighted distance, and give 2.45 eV to phonons, so the emission peaks at 2.46 eV. Of that relaxation, 0.45 eV is the correction for the cell's size, mostly for the ions' polarisation beyond it. The motion and its forces are only those within the cell. By the forces that set off that motion, the phonons' mean energy is 60 meV, and so the Huang–Rhys factor is 41. That makes the band 0.91 eV wide at half its height in the cold, and 1.00 eV at 300 K. The two states' parabolas cross 0.61 eV up, which is the classical barrier to capture without light. Any error in HSE06's gap passes into these energies.", "At a charge of +3 and +1 at least one starting structure didn't settle, or rearranged the whole cell, and is left out. The 4f electrons of Gd are held in the core, so any band edge, level or trapping that they would bring is left out.", "These further numbers aren't settled. States at a charge of +3 and +1 aren't counted, since the whole cell rearranged. If they are counted, then by r²SCAN's own states, at +3, +2, +1, 0 and −1, without the trapped one, (+2/+1) lies 0.46 eV inside the valence band, (+3/+1) lies 0.42 eV above the valence-band top and (+1/−1) lies 1.88 eV above the valence-band top.", "No functional gave this defect settled charges or levels, so there are none to compare."]}, "run_times": {"this_property": ["Our DFT code, r²SCAN single point (9 atoms, 5×5×5 k-mesh): 3 s on 4 vCPUs (AMD EPYC).", "Our DFT code, HSE06 single point with band energies (9 atoms, 4×4×4 k-mesh, bands at 3 k-points): 11 s on 16 vCPUs (AMD EPYC).", "Our DFT code, r²SCAN single point with band energies (9 atoms, 180 k-points, bands at 4 k-points): 4 s on 4 vCPUs (AMD EPYC).", "Our DFT code, r²SCAN DFPT Γ-point phonons, permittivity and Born charges with their ground state (9 atoms, 5×5×5 k-mesh, further k-points of its own for the field's response): 11 s on 16 vCPUs (AMD EPYC).", "pydefect, finite-size charge corrections, 39 runs: 2 to 4 s each on 4 vCPUs (AMD EPYC), summing to 1.7 min.", "Its runs, timed or not, include those on the perfect crystal, and any on an element, but not those behind its hull of competing phases."]}}